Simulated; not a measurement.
{"fragment": "TiI4", "formula": "TiI4", "face": "C54-TiSi₂(111)", "about": "Part of a network of reactions for the thermal atomic layer deposition of TiSi2 on itself. The slab was cut from the crystal at rev-vdW-DF2's lattice (a = 4.805, b = 8.267, c = 8.541 Å), and is 6.9 Å thick, with its lowest 42% of atoms held and Si outermost. In rev-vdW-DF2 it had the lowest surface energy of 26 endings of 9 low-index faces that aren't polar, each in its smallest cell, at chemical potentials midway between those of the film's equilibria with its two neighbouring solids. In rev-vdW-DF2's tests of this slab with Cl, CO and an adatom, a finer k-mesh than the energies' moved an energy of adsorption by up to 0.01 eV (1.1%), a wider cell (where the site was the same) by 0.006 eV (0.5%), and more held layers by 0.04 eV (3.5%), where the percentages are of those energies' mean size. The film is taken to be this form of the crystal, though it may grow in another, or be amorphous.", "method": "Plane-wave PAW DFT. rev-vdW-DF2 made the structures and vibrations, from starts that learned potentials proposed, and r²SCAN+rVV10, optB88-vdW and RPBE are single points on those structures. optB88-vdW is close kin to rev-vdW-DF2, so their agreement shows little, and RPBE has no dispersion, so it binds large fragments too weakly. A star marks what is adsorbed. Each fragment is alone in its cell on a clean face, where a film that grows is crowded and rough. Energies are electronic, with no zero-point energy unless they say so. The slab is Ti24Si48, with its lowest 30 atoms held, in a cell of 1.36 nm² by 22.5 Å, with a dipole correction. Its k-mesh is 2×2 shifted for structures and 3×3 for energies, which are extrapolated from a Gaussian smearing of 0.2 eV. Each energy had a search for lower electronic states. rev-vdW-DF2's also tested for a magnet, and the other methods have spin only where it found one. Free molecules and solids were relaxed in rev-vdW-DF2 too, in cells and meshes of their own, and each method has one cutoff for them and the slab. Atoms count as bonded within 1.22 times the sum of their covalent radii plus 0.1 Å, and hollows of different stacking aren't told apart. Wavenumbers are with the slab held still, so by the reduced mass the stretch of a bond to one of its atoms is too low, by up to about half where that atom is much the lighter.", "search": "The learned potential PET-MAD relaxed 112 starts, which were made by bringing the free molecule down onto the face, and as that could put its centre on the slab, 72 more that were docked. It then tried 96 changes to the lowest. Another learned potential relaxed 144 more starts. DFT relaxed 5 of the proposed structures.", "known_errors": ["Against 9 binding energies of H, O and small molecules on Ru, Rh and Ir, derived from measurements, the mean absolute error was 0.33 eV (29% of the mean size) in rev-vdW-DF2, 0.49 (43%) in r²SCAN+rVV10, 0.33 (29%) in optB88-vdW and 0.29 (25%) in RPBE. In rev-vdW-DF2, all of them were too strong. RPBE's error is mostly that of NH₃ and two alkanes, which it binds too weakly or not at all. In rev-vdW-DF2, 7 differences between them of over 0.2 eV (0.61 on average) were 25% off, and 100% had the right sign. So rev-vdW-DF2 missed our pass mark (0.2 eV and 25%, with differences under 50% off and 85% right in sign). Trends between faces are barely tested. No measured case had a halogen, a precursor or a large ligand, or was on Mo or a compound.", "In all 26 whole reactions that were checked against tabulated enthalpies (of metal halides, carbonyls and RuO₄), all four methods put the way from the gaseous precursor to the film too far uphill, by a mean 1.6 to 1.9 eV a molecule (47% to 57% of the mean size). Their spread doesn't show this error, and how it's shared among the steps is unknown.", "A random 75 early fragments were searched again, about three times as hard and from another seed. In rev-vdW-DF2 that found a state over 0.1 eV lower (3% of a mean formation energy) in 6 of them, by at most 0.8 eV. The larger ones among them had had about 50 to 65 starts on PET-MAD, where later ones have 112."], "adsorption_energy_eV": {"reaction": "TiI4(g) → TiI4*", "rev-vdW-DF2": -1.5, "r²SCAN+rVV10": -1.43, "optB88-vdW": -1.44, "RPBE": 0.15, "range": "1.65 eV, 146% of their mean size (0.07 eV without RPBE)", "signs": "differ, but only by RPBE's"}, "formation_energy_eV": {"reaction": "Ti(solid) + 4 HI(g) → TiI4* + 2 H2(g)", "rev-vdW-DF2": -5.99, "r²SCAN+rVV10": -6.2, "optB88-vdW": -6.18, "RPBE": -4.22, "range": "1.98 eV, 35% of their mean size (0.21 eV without RPBE)", "signs": "agree"}, "desorption": {"about": "Whole, by detailed balance with an ideal gas, assuming that every collision sticks with no barrier, on 15 sites a nm². It may react sooner. The adsorbate's atoms vibrate harmonically on a rigid slab, with imaginary modes and those under 50 cm⁻¹ raised to that, which understates the entropy of what is loosely bound.", "°C": [200, 300, 400], "rev-vdW-DF2_zero_point_change_on_adsorbing_eV": 0.0, "free_energy_of_adsorption_at_10_Pa_eV": {"rev-vdW-DF2": [-0.13, 0.14, 0.41], "r²SCAN+rVV10": [-0.06, 0.21, 0.48], "optB88-vdW": [-0.07, 0.2, 0.47]}, "log10_rate_constant_per_s": {"rev-vdW-DF2": [2.2, 4.8, 6.5], "r²SCAN+rVV10": [2.9, 5.3, 7.0], "optB88-vdW": [2.8, 5.3, 7.0], "range": [0.7, 0.5, 0.5]}, "unbound_at_this_structure_or_too_weakly_bound_for_a_rate_in": ["RPBE"]}, "in_rev-vdW-DF2": {"bonded": "Ti to 2 Si; I to 1 Si and 1 Ti (×2); I to 1 Si", "bonds_to_the_slab_Å": {"Ti1–Si(s)": [2.52, 2.61], "I3–Ti(s)": [2.98], "I3–Si(s)": [3.06], "I4–Si(s)": [2.84], "I5–Si(s)": [2.91], "I5–Ti(s)": [2.97]}, "own_bonds_Å": {"Ti1–I2": 2.64, "Ti1–I3": 2.95, "Ti1–I4": 2.81, "Ti1–I5": 2.95}, "bader_charge_e": -0.37, "bader_charges_e": {"Ti1": 1.35, "I2": -0.44, "I3": -0.44, "I4": -0.44, "I5": -0.41}, "work_function_eV": {"clean": 4.68, "with_it": 4.95}, "d_band_centre_of_the_bonded_atoms_when_clean_eV": 1.13, "largest_move_of_a_slab_atom_Å": 0.35, "wavenumbers_cm-1": "20 25 31 33 55 67 71 74 81 87 92 104 162 229 248", "poses_and_their_eV_above_it_on_the_structures_mesh": [["Ti to 2 Si; I to 1 Si and 1 Ti (×2); I to 1 Si", 0.0], ["Ti to 2 Si; I to 1 Si; I to 1 Si and 1 Ti (×3)", 0.02], ["Ti to 2 Si and 1 Ti; I to 1 Si and 1 Ti; I to 1 Ti", 0.05]], "structure_Å": "Ti1 0.00 0.00 1.54; I2 0.06 -2.13 3.09; I3 2.86 0.46 2.08; I4 -0.30 2.58 2.60; I5 -2.91 0.04 2.05; Si(s) -0.92 -0.91 -0.73; Si(s) 1.50 -1.27 -0.05; Ti(s) 2.96 0.68 -0.89; Si(s) -1.58 2.81 0.07; Ti(s) -2.89 0.68 -0.86; Si(s) -4.58 -1.09 -0.05"}, "doubts": ["Some of these results are doubtful; see the notes after them."], "notes_on_the_results": {"doubts": ["In DFT 2 of its 5 starts didn't stay whole, and the lowest of those became TiI3* + I*, so this minimum may be a high and short-lived one, whose energy is no guide to how strongly the face binds it."]}, "run_times": ["a search for a fragment's poses with the learned potential PET-MAD (77 atoms): 637 s on 16 vCPUs (AMD EPYC).", "relaxations with a learned potential, and not DFT (77 atoms): 28 s on one shared H100.", "rev-vdW-DF2 relaxation of a slab, 6 runs (72 to 77 atoms): 25 to 261 s each on 16 vCPUs (AMD EPYC).", "rev-vdW-DF2 single point on a slab, with a search for lower electronic states, 4 runs (72 to 77 atoms): 15 to 281 s each on 16 vCPUs (AMD EPYC).", "r²SCAN+rVV10 single point on a slab, with a search for lower electronic states, 2 runs (72 to 77 atoms): 68 to 160 s each on 16 vCPUs (AMD EPYC).", "optB88-vdW single point on a slab, with a search for lower electronic states, 2 runs (72 to 77 atoms): 23 to 45 s each on 16 vCPUs (AMD EPYC).", "RPBE single point on a slab, with a search for lower electronic states, 2 runs (72 to 77 atoms): 31 to 52 s each on 16 vCPUs (AMD EPYC).", "rev-vdW-DF2 force constants of an adsorbate by finite differences in the DFT code (77 atoms): 299 s on 16 vCPUs (AMD EPYC)."]}